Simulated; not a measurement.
{"formula": "Cu5As", "space_group": "Cmme", "property": "electric field gradients and quadrupole couplings", "method": {"name": "r²SCAN", "program": "dft", "known_error": "In our tests on 74 crystals, 83 quadrupole couplings of various elements lay typically 10% from the measured ones, and within 25% four times in five, though small ones can be far off."}, "notes": ["The gradients are for atoms at rest. Vzz is the tensor's principal value of largest size. A coupling is the size of eQVzz/h, for the isotope's tabulated quadrupole moment Q (Stone, IAEA, INDC(NDS)-0833, 2021). A site's number counts its element's sites in the structure's order."], "caution": "Some of these results are doubtful; see the notes after them.", "structure": {"cell": {"a": 5.154, "b": 7.339, "c": 7.831}, "sites": [["Cu", "4a", 0.25, 0, 0], ["Cu", "4g", 0, 0.25, 0.1782], ["Cu", "4g", 0, 0.25, 0.4986], ["Cu", "8l", 0.25, 0, 0.3403], ["As", "4g", 0, 0.25, 0.8311]], "relaxed_in": "r²SCAN", "starting_structure": "a calculated one from the Alexandria database"}, "values": {"sites": {"Cu1": {"Vzz_1e21_V_per_m2": 0.75, "asymmetry": 0.77, "Vzz_axis": "along b", "isotope": "63Cu", "quadrupole_coupling_size_MHz": 3.98, "highest_NQR_line_MHz": 2.18}, "Cu2": {"Vzz_1e21_V_per_m2": 1.47, "asymmetry": 0.01, "Vzz_axis": "along a (towards a neighbouring As)", "isotope": "63Cu", "quadrupole_coupling_size_MHz": 7.82, "highest_NQR_line_MHz": 3.91}, "Cu3": {"Vzz_1e21_V_per_m2": -1.65, "asymmetry": 0.61, "Vzz_axis": "along b", "isotope": "63Cu", "quadrupole_coupling_size_MHz": 8.79, "highest_NQR_line_MHz": 4.66}, "Cu4": {"Vzz_1e21_V_per_m2": 1.79, "asymmetry": 0.87, "Vzz_axis": "at 90° to its shortest bond (to Cu)", "isotope": "63Cu", "quadrupole_coupling_size_MHz": 9.51, "highest_NQR_line_MHz": 5.32}, "As": {"Vzz_1e21_V_per_m2": 2.67, "asymmetry": 0.24, "isotope": "75As", "quadrupole_coupling_size_MHz": 20.0, "highest_NQR_line_MHz": 10.1}}}, "ground_state": {"method": "r²SCAN", "program": "dft", "energy_above_hull_meV_per_atom": 51, "magnetic_order": "none"}, "notes_on_the_results": {"notes": ["At Cu1, a coarser mesh of k-points changes the gradient by 10%.", "At Cu2, a coarser mesh of k-points changes the gradient by 6%.", "By Löwdin's projections, Cu2's d orbitals hold 9.78 electrons, and dxy + dx²−y² − (dxz + dyz)/2 − dz² is +0.04, with z along the axis of Vzz; Cu3's d orbitals hold 9.80 electrons, and dxy + dx²−y² − (dxz + dyz)/2 − dz² is −0.01, with z along the axis of Vzz; Cu4's d orbitals hold 9.79 electrons, and dxy + dx²−y² − (dxz + dyz)/2 − dz² is +0.02, with z along the axis of Vzz. These counts move charge from anions to cations, so they compare only between sites with like neighbours, and to about 0.03 electron. A positive imbalance makes Vzz more positive, but uneven p orbitals, which aren't counted, often outweigh it.", "At As, a coarser mesh of k-points may change the gradient by up to a quarter, or by 0.04 × 10²¹ V/m² where it is small.", "Where the asymmetry is near 1, Vzz's sign and axis say little.", "The remaining notes are on the crystal's structure and ground state.", "Another structure of this formula, one from Alexandria in space group Cmmm, lies 17 meV per atom below the crystal."]}, "run_times": {"this_property": ["r²SCAN single point with electric field gradients, 2 runs (12 atoms): 22 s (640 k-points) and 23 s (1,372 k-points) on 16 vCPUs (Intel Xeon).", "r²SCAN single point (12 atoms, 640 k-points): 28 s on 16 vCPUs (Intel Xeon).", "Together these used 19 vCPU-minutes."]}}